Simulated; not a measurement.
{"series": "Ti(CH3C(CH2)CH3)(N(CH3)2)2Cl*, on the clean faces of conductors", "what_changes": "the face", "about": "These values are gathered from the members' own records, and the series may have further members that aren't given here. A pair of members is compared in the methods that have both. The methods disagree on it if two put it in opposite orders, each by more than any stated margin, and it's otherwise too close to tell if one is within that margin. Signs are counted likewise. A percentage is null where the mean size is within the margin. Agreement between methods doesn't show that they're right.", "quantities": [{"quantity": "the energy of Ti(solid) + 8 CH4(g) + 2 NH3(g) + HCl(g) → Ti(CH3C(CH2)CH3)(N(CH3)2)2Cl* + 9.5 H2(g), in eV", "methods_and_checks": ["Plane-wave PAW DFT. rev-vdW-DF2 made the structures and vibrations, from starts that learned potentials proposed, and r²SCAN+rVV10, optB88-vdW and RPBE are single points on those structures. optB88-vdW is close kin to rev-vdW-DF2, so their agreement shows little, and RPBE has no dispersion, so it binds large fragments too weakly. A star marks what is adsorbed. Each fragment is alone in its cell on a clean face, where a film that grows is crowded and rough. Energies are electronic, with no zero-point energy unless they say so. Against 9 binding energies of H, O and small molecules on Ru, Rh and Ir, derived from measurements, the mean absolute error was 0.33 eV (29% of the mean size) in rev-vdW-DF2, 0.49 (43%) in r²SCAN+rVV10, 0.33 (29%) in optB88-vdW and 0.29 (25%) in RPBE. In rev-vdW-DF2, all of them were too strong. RPBE's error is mostly that of NH₃ and two alkanes, which it binds too weakly or not at all. In rev-vdW-DF2, 7 differences between them of over 0.2 eV (0.61 on average) were 25% off, and 100% had the right sign. So rev-vdW-DF2 missed our pass mark (0.2 eV and 25%, with differences under 50% off and 85% right in sign). Trends between faces are barely tested. No measured case had a halogen, a precursor or a large ligand, or was on Mo or a compound. In all 26 whole reactions that were checked against tabulated enthalpies (of metal halides, carbonyls and RuO₄), all four methods put the way from the gaseous precursor to the film too far uphill, by a mean 1.6 to 1.9 eV a molecule (47% to 57% of the mean size). Their spread doesn't show this error, and how it's shared among the steps is unknown."], "members": [{"member": "Al₃Ti(110)", "rev-vdW-DF2": 2.59, "r²SCAN+rVV10": 3.16, "optB88-vdW": 2.25, "RPBE": 6.71}, {"member": "γ-TiAl(110)", "note": "In DFT 1 of its 3 starts didn't stay whole, and the lowest of those became Ti(N(CH3)2)2Cl* + CH3C(CH2)CH3*, so this minimum may be a high and short-lived one, whose energy is no guide to how strongly the face binds it.", "rev-vdW-DF2": 2.56, "r²SCAN+rVV10": 3.13, "optB88-vdW": 2.21, "RPBE": 6.6}], "agreement": {"margin": 0.05, "all methods but RPBE": {"on_each_member's_sign": {"agree": 2, "disagree": 0}, "on_each_pair's_order": {"agree": 0, "disagree": 0, "too_close_to_tell": 1}}, "all methods": {"on_each_member's_sign": {"agree": 2, "disagree": 0}, "on_each_pair's_order": {"agree": 0, "disagree": 0, "too_close_to_tell": 1}}, "r²SCAN+rVV10 against rev-vdW-DF2": {"on_each_member's_sign": {"agree": 2, "disagree": 0}, "on_each_pair's_order": {"agree": 0, "disagree": 0, "too_close_to_tell": 1}, "mean_difference": 0.57, "mean_absolute_difference_as_percent_of_the_mean_size": 22.1, "mean_absolute_difference_in_changes_between_members_as_percent_of_their_mean_size": null}, "optB88-vdW against rev-vdW-DF2": {"on_each_member's_sign": {"agree": 2, "disagree": 0}, "on_each_pair's_order": {"agree": 0, "disagree": 0, "too_close_to_tell": 1}, "mean_difference": -0.345, "mean_absolute_difference_as_percent_of_the_mean_size": 13.4, "mean_absolute_difference_in_changes_between_members_as_percent_of_their_mean_size": null}, "RPBE against rev-vdW-DF2": {"on_each_member's_sign": {"agree": 2, "disagree": 0}, "on_each_pair's_order": {"agree": 0, "disagree": 0, "too_close_to_tell": 1}, "mean_difference": 4.08, "mean_absolute_difference_as_percent_of_the_mean_size": 158.4, "mean_absolute_difference_in_changes_between_members_as_percent_of_their_mean_size": null}}}]}